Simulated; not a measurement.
{"series": "Responses to fields and strains: GaN with 16 Gd on cation sites, in a cell of 48 formula units, as a film", "what_changes": "the strain", "about": "These values are gathered from the members' own records, and the series may have further members that aren't given here. A pair of members is compared in the methods that have both. The methods disagree on it if two put it in opposite orders, each by more than any stated margin, and it's otherwise too close to tell if one is within that margin. Signs are counted likewise. A percentage is null where the mean size is within the margin. Agreement between methods doesn't show that they're right.", "quantities": [{"quantity": "the wurtzite phase's static permittivity along c", "methods_and_checks": ["DFT, for one domain at 0 K, from structures that the learned potential PET-MAD proposed. Each functional has its own relaxations. Against measurements, the static permittivity of stress-free cells in r²SCAN+rVV10 had errors of +0 to +1% (2 values) in GaN."], "members": [{"member": "-3%", "r²SCAN+rVV10": 13.64, "r²SCAN": 13.72, "PBEsol": 14.31, "LDA": 13.95}, {"member": "-2%", "r²SCAN+rVV10": 13.83, "r²SCAN": 13.94, "PBEsol": 14.52, "LDA": 14.12}, {"member": "-1%", "r²SCAN+rVV10": 14.3, "r²SCAN": 14.43, "PBEsol": 15.03, "LDA": 14.59}, {"member": "0%", "r²SCAN+rVV10": 15.0, "r²SCAN": 15.15, "PBEsol": 15.79, "LDA": 15.3}, {"member": "1%", "r²SCAN+rVV10": 15.76, "r²SCAN": 15.95, "PBEsol": 16.65, "LDA": 16.09}, {"member": "2%", "r²SCAN+rVV10": 16.38, "r²SCAN": 16.62, "PBEsol": 17.42, "LDA": 16.77}, {"member": "3%", "r²SCAN+rVV10": 16.81, "r²SCAN": 17.07, "PBEsol": 18.01, "LDA": 17.31}], "agreement": {"margin": 0.05, "all methods": {"on_each_member's_sign": {"agree": 7, "disagree": 0}, "on_each_pair's_order": {"agree": 21, "disagree": 0}}, "r²SCAN against r²SCAN+rVV10": {"on_each_member's_sign": {"agree": 7, "disagree": 0}, "on_each_pair's_order": {"agree": 21, "disagree": 0}, "mean_difference": 0.166, "mean_absolute_difference_as_percent_of_the_mean_size": 1.1, "mean_absolute_difference_in_changes_between_members_as_percent_of_their_mean_size": 5.4}, "PBEsol against r²SCAN+rVV10": {"on_each_member's_sign": {"agree": 7, "disagree": 0}, "on_each_pair's_order": {"agree": 21, "disagree": 0}, "mean_difference": 0.859, "mean_absolute_difference_as_percent_of_the_mean_size": 5.7, "mean_absolute_difference_in_changes_between_members_as_percent_of_their_mean_size": 15.2}, "LDA against r²SCAN+rVV10": {"on_each_member's_sign": {"agree": 7, "disagree": 0}, "on_each_pair's_order": {"agree": 21, "disagree": 0}, "mean_difference": 0.344, "mean_absolute_difference_as_percent_of_the_mean_size": 2.3, "mean_absolute_difference_in_changes_between_members_as_percent_of_their_mean_size": 5.4}}}, {"quantity": "the wurtzite phase's e33, in C/m²", "methods_and_checks": ["DFT, for one domain at 0 K, from structures that the learned potential PET-MAD proposed. Each functional has its own relaxations. This quantity wasn't checked against measurements in GaN."], "members": [{"member": "-3%", "r²SCAN+rVV10": 0.68, "r²SCAN": 0.63, "PBEsol": 0.7, "LDA": 0.73}, {"member": "-2%", "r²SCAN+rVV10": 1.0, "r²SCAN": 0.94, "PBEsol": 1.01, "LDA": 1.06}, {"member": "-1%", "r²SCAN+rVV10": 1.32, "r²SCAN": 1.25, "PBEsol": 1.33, "LDA": 1.39}, {"member": "0%", "r²SCAN+rVV10": 1.59, "r²SCAN": 1.52, "PBEsol": 1.62, "LDA": 1.69}, {"member": "1%", "r²SCAN+rVV10": 1.78, "r²SCAN": 1.72, "PBEsol": 1.84, "LDA": 1.91}, {"member": "2%", "r²SCAN+rVV10": 1.91, "r²SCAN": 1.85, "PBEsol": 2.0, "LDA": 2.05}, {"member": "3%", "r²SCAN+rVV10": 2.01, "r²SCAN": 1.96, "PBEsol": 2.12, "LDA": 2.17}], "agreement": {"margin": 0.015, "all methods": {"on_each_member's_sign": {"agree": 7, "disagree": 0}, "on_each_pair's_order": {"agree": 21, "disagree": 0}}, "r²SCAN against r²SCAN+rVV10": {"on_each_member's_sign": {"agree": 7, "disagree": 0}, "on_each_pair's_order": {"agree": 21, "disagree": 0}, "mean_difference": -0.06, "mean_absolute_difference_as_percent_of_the_mean_size": 4.1, "mean_absolute_difference_in_changes_between_members_as_percent_of_their_mean_size": 1.6}, "PBEsol against r²SCAN+rVV10": {"on_each_member's_sign": {"agree": 7, "disagree": 0}, "on_each_pair's_order": {"agree": 21, "disagree": 0}, "mean_difference": 0.0471, "mean_absolute_difference_as_percent_of_the_mean_size": 3.2, "mean_absolute_difference_in_changes_between_members_as_percent_of_their_mean_size": 8.0}, "LDA against r²SCAN+rVV10": {"on_each_member's_sign": {"agree": 7, "disagree": 0}, "on_each_pair's_order": {"agree": 21, "disagree": 0}, "mean_difference": 0.101, "mean_absolute_difference_as_percent_of_the_mean_size": 6.9, "mean_absolute_difference_in_changes_between_members_as_percent_of_their_mean_size": 8.8}}}, {"quantity": "the wurtzite phase's d33 with its plane clamped, in pm/V", "methods_and_checks": ["DFT, for one domain at 0 K, from structures that the learned potential PET-MAD proposed. Each functional has its own relaxations. This quantity wasn't checked against measurements in GaN."], "members": [{"member": "-3%", "r²SCAN+rVV10": 2.52, "r²SCAN": 2.38, "PBEsol": 2.71, "LDA": 2.64}, {"member": "-2%", "r²SCAN+rVV10": 3.96, "r²SCAN": 3.78, "PBEsol": 4.24, "LDA": 4.15}, {"member": "-1%", "r²SCAN+rVV10": 5.57, "r²SCAN": 5.33, "PBEsol": 5.98, "LDA": 5.89}, {"member": "0%", "r²SCAN+rVV10": 7.08, "r²SCAN": 6.83, "PBEsol": 7.72, "LDA": 7.56}, {"member": "1%", "r²SCAN+rVV10": 8.23, "r²SCAN": 8.04, "PBEsol": 9.14, "LDA": 8.85}, {"member": "2%", "r²SCAN+rVV10": 9.04, "r²SCAN": 8.92, "PBEsol": 10.19, "LDA": 9.77}, {"member": "3%", "r²SCAN+rVV10": 9.71, "r²SCAN": 9.62, "PBEsol": 11.06, "LDA": 10.53}], "agreement": {"margin": 0.05, "all methods": {"on_each_member's_sign": {"agree": 7, "disagree": 0}, "on_each_pair's_order": {"agree": 21, "disagree": 0}}, "r²SCAN against r²SCAN+rVV10": {"on_each_member's_sign": {"agree": 7, "disagree": 0}, "on_each_pair's_order": {"agree": 21, "disagree": 0}, "mean_difference": -0.173, "mean_absolute_difference_as_percent_of_the_mean_size": 2.6, "mean_absolute_difference_in_changes_between_members_as_percent_of_their_mean_size": 2.2}, "PBEsol against r²SCAN+rVV10": {"on_each_member's_sign": {"agree": 7, "disagree": 0}, "on_each_pair's_order": {"agree": 21, "disagree": 0}, "mean_difference": 0.704, "mean_absolute_difference_as_percent_of_the_mean_size": 10.7, "mean_absolute_difference_in_changes_between_members_as_percent_of_their_mean_size": 16.6}, "LDA against r²SCAN+rVV10": {"on_each_member's_sign": {"agree": 7, "disagree": 0}, "on_each_pair's_order": {"agree": 21, "disagree": 0}, "mean_difference": 0.469, "mean_absolute_difference_as_percent_of_the_mean_size": 7.1, "mean_absolute_difference_in_changes_between_members_as_percent_of_their_mean_size": 10.1}}}, {"quantity": "the wurtzite phase's thickness coupling kt², in %", "methods_and_checks": ["DFT, for one domain at 0 K, from structures that the learned potential PET-MAD proposed. Each functional has its own relaxations. This quantity wasn't checked against measurements in GaN."], "members": [{"member": "-3%", "r²SCAN+rVV10": 1.4, "r²SCAN": 1.2, "PBEsol": 1.5, "LDA": 1.5}, {"member": "-2%", "r²SCAN+rVV10": 3.1, "r²SCAN": 2.8, "PBEsol": 3.2, "LDA": 3.4}, {"member": "-1%", "r²SCAN+rVV10": 5.5, "r²SCAN": 4.9, "PBEsol": 5.7, "LDA": 6.0}, {"member": "0%", "r²SCAN+rVV10": 7.8, "r²SCAN": 7.2, "PBEsol": 8.2, "LDA": 8.6}, {"member": "1%", "r²SCAN+rVV10": 9.5, "r²SCAN": 8.9, "PBEsol": 10.3, "LDA": 10.6}, {"member": "2%", "r²SCAN+rVV10": 10.6, "r²SCAN": 10.1, "PBEsol": 11.7, "LDA": 11.9}, {"member": "3%", "r²SCAN+rVV10": 11.6, "r²SCAN": 11.1, "PBEsol": 12.8, "LDA": 13.0}], "agreement": {"margin": 0.15, "all methods": {"on_each_member's_sign": {"agree": 7, "disagree": 0}, "on_each_pair's_order": {"agree": 21, "disagree": 0}}, "r²SCAN against r²SCAN+rVV10": {"on_each_member's_sign": {"agree": 7, "disagree": 0}, "on_each_pair's_order": {"agree": 21, "disagree": 0}, "mean_difference": -0.471, "mean_absolute_difference_as_percent_of_the_mean_size": 6.7, "mean_absolute_difference_in_changes_between_members_as_percent_of_their_mean_size": 3.8}, "PBEsol against r²SCAN+rVV10": {"on_each_member's_sign": {"agree": 7, "disagree": 0}, "on_each_pair's_order": {"agree": 21, "disagree": 0}, "mean_difference": 0.557, "mean_absolute_difference_as_percent_of_the_mean_size": 7.9, "mean_absolute_difference_in_changes_between_members_as_percent_of_their_mean_size": 11.9}, "LDA against r²SCAN+rVV10": {"on_each_member's_sign": {"agree": 7, "disagree": 0}, "on_each_pair's_order": {"agree": 21, "disagree": 0}, "mean_difference": 0.786, "mean_absolute_difference_as_percent_of_the_mean_size": 11.1, "mean_absolute_difference_in_changes_between_members_as_percent_of_their_mean_size": 13.1}}}, {"quantity": "the wurtzite phase's C33, in GPa", "methods_and_checks": ["DFT, for one domain at 0 K, from structures that the learned potential PET-MAD proposed. Each functional has its own relaxations. Against measurements, the stiffness of stress-free cells in r²SCAN+rVV10 had errors of −2 to +5% (5 values) in GaN."], "members": [{"member": "-3%", "r²SCAN+rVV10": 272.0, "r²SCAN": 267.0, "PBEsol": 257.0, "LDA": 276.0}, {"member": "-2%", "r²SCAN+rVV10": 253.0, "r²SCAN": 249.0, "PBEsol": 239.0, "LDA": 255.0}, {"member": "-1%", "r²SCAN+rVV10": 236.0, "r²SCAN": 234.0, "PBEsol": 223.0, "LDA": 237.0}, {"member": "0%", "r²SCAN+rVV10": 224.0, "r²SCAN": 222.0, "PBEsol": 210.0, "LDA": 224.0}, {"member": "1%", "r²SCAN+rVV10": 216.0, "r²SCAN": 214.0, "PBEsol": 202.0, "LDA": 215.0}, {"member": "2%", "r²SCAN+rVV10": 211.0, "r²SCAN": 208.0, "PBEsol": 196.0, "LDA": 210.0}, {"member": "3%", "r²SCAN+rVV10": 207.0, "r²SCAN": 203.0, "PBEsol": 192.0, "LDA": 206.0}], "agreement": {"margin": 1.5, "all methods": {"on_each_member's_sign": {"agree": 7, "disagree": 0}, "on_each_pair's_order": {"agree": 21, "disagree": 0}}, "r²SCAN against r²SCAN+rVV10": {"on_each_member's_sign": {"agree": 7, "disagree": 0}, "on_each_pair's_order": {"agree": 21, "disagree": 0}, "mean_difference": -3.14, "mean_absolute_difference_as_percent_of_the_mean_size": 1.4, "mean_absolute_difference_in_changes_between_members_as_percent_of_their_mean_size": 5.0}, "PBEsol against r²SCAN+rVV10": {"on_each_member's_sign": {"agree": 7, "disagree": 0}, "on_each_pair's_order": {"agree": 21, "disagree": 0}, "mean_difference": -14.3, "mean_absolute_difference_as_percent_of_the_mean_size": 6.2, "mean_absolute_difference_in_changes_between_members_as_percent_of_their_mean_size": 3.0}, "LDA against r²SCAN+rVV10": {"on_each_member's_sign": {"agree": 7, "disagree": 0}, "on_each_pair's_order": {"agree": 21, "disagree": 0}, "mean_difference": 0.571, "mean_absolute_difference_as_percent_of_the_mean_size": 0.6, "mean_absolute_difference_in_changes_between_members_as_percent_of_their_mean_size": 7.7}}}]}